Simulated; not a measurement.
{"formula": "Ag2Al2TeS3", "space_group": "C2", "property": "surface energy and band edges", "of": {"face": "(1 1 0)", "terminations": ["Te, with Al at 0.57 Å beneath it as cut", "Ag, with S at 0.53 Å beneath it as cut"]}, "method": {"name": "r²SCAN on a slab, with HSE06 for the band edges that are marked so", "program": "dft", "known_error": "In our tests on ten faces, ionisation energies were on average 0.4 eV off in HSE06 and 0.8 in r²SCAN, and up to 1.1 and 1.7 too low (MgO), and seven faces' affinities 0.3 and 0.4 eV off on average, and up to 0.9 and 1.2; the surface energy is untested."}, "notes": ["The cut breaks 5.5 Ag–Te (2.79 Å), 2.7 Ag–S (2.61 Å) and 2.7 Al–S (2.27 Å) bonds per nm², for the two new faces together.", "The slab's two sides differ, so its energy and stress are their means, and any pair of numbers is in the order of the terminations.", "The slab is bare and stoichiometric. A learned potential (PET-OMat) chose its cut and starting positions, from which r²SCAN relaxed it, with its middle held. A reconstruction may have been missed.", "The values leave out spin–orbit coupling.", "The remaining notes are on the crystal's structure and ground state.", "r²SCAN puts Cu's and Ag's filled d levels too high, so such a compound's gap is typically 0.6 to 1.1 eV too narrow, and can close."], "caution": "Some of these results are doubtful; see the notes after them.", "structure": {"cell": {"a": 12.043, "b": 5.796, "c": 6.028, "beta": 117.45}, "sites": [["Ag", "4c", 0.1412, 0, 0.8708], ["Al", "4c", 0.1313, 0.544, 0.3967], ["Te", "2a", 0, 0.3008, 0], ["S", "2b", 0, 0.7446, 0.5], ["S", "4c", 0.2496, 0.2874, 0.6989]], "relaxed_in": "r²SCAN", "starting_structure": "a calculated one from the Open Quantum Materials Database", "slab": {"atoms": 32, "thickness_A": 20.4, "surface_cell": {"a": 6.03, "b": 6.68, "gamma": 114.5}}}, "values": {"mean_surface_energy_J_per_m2": 0.45, "ionisation_energy_eV": [6.04, 6.03], "electron_affinity_eV": [3.97, 3.96], "ionisation_energy_hse06_eV": [6.43, 6.43], "electron_affinity_hse06_eV": [3.83, 3.83], "mean_tensile_surface_stress_averaged_over_directions_N_per_m": 0.2, "outer_atoms_move_out_from_slab_middle_A": [{"Te": 0.07}, {"Ag": -0.9}]}, "ground_state": {"method": "r²SCAN", "program": "dft", "energy_above_hull_meV_per_atom": 49, "magnetic_order": "none"}, "notes_on_the_results": {"notes": ["Relaxing moves Ag atoms by up to 1.0 Å, so the values are of a face that has rearranged, and may no longer end as it was cut.", "Another cut of this face gives 0.5 J/m², as the mean of its two sides."]}, "run_times": {"this_property": ["The learned potential PET-OMat, first guess at the structure, which DFT may not use (8 atoms): 8 s on 4 vCPUs (Intel Xeon).", "The learned potential PET-OMat, screening and relaxations of candidate slabs, 3 runs (at most 128 atoms): from 53 s (1 face) to 8.1 min (15 faces) on 16 vCPUs (AMD EPYC), summing to 12 min.", "r²SCAN single point, 12 runs (12 k-points, cell with vacuum): from 11 s (24 atoms) to 18 s (32 atoms) on 16 vCPUs (AMD EPYC), summing to 3.0 min.", "r²SCAN single point, 7 runs: from 11 s (8 atoms, 60 k-points) to 22 s (24 atoms, 6 k-points, cell with vacuum) on 4 vCPUs (AMD EPYC), summing to 1.8 min.", "r²SCAN relaxation in a fixed cell, 8 runs (9 k-points, cell with vacuum): from 15 s (24 atoms, 5 steps) to 31 s (32 atoms, 5 steps) on 16 vCPUs (AMD EPYC), summing to 2.9 min.", "r²SCAN single point with band energies, 4 runs (32 atoms, 12 k-points, cell with vacuum): from 40 s (bands at 20 k-points) to 50 s (bands at 29 k-points) on 16 vCPUs (AMD EPYC), summing to 3.1 min.", "r²SCAN single point with band energies, 2 runs (8 atoms, bands at 1 k-point): 9 s (60 k-points) and 9 s (48 k-points) on 4 vCPUs (AMD EPYC).", "HSE06 single point with band energies (8 atoms, 60 k-points, bands at 3 k-points): 30 s on 16 vCPUs (AMD EPYC).", "HSE06 single point, 4 runs (24 atoms, cell with vacuum): from 27 s (4 k-points) to 36 s (6 k-points) on 16 vCPUs (AMD EPYC), summing to 2.0 min.", "Together these used 6.3 vCPU-hours.", "These runs were for 4 cuts of its faces together."]}}